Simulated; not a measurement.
{"formula": "CaZn2N2", "space_group": "P-3m1", "property": "relaxed structure and ground state", "method": {"name": "PBE0", "program": "dft", "in_general": "The crystal is relaxed with density functional theory in a plane-wave PAW code, using PBE0, a hybrid functional with a quarter of exact exchange, with spin. DFT starts from a learned potential's guess (PET-MAD or PET-OMat) where that lies near the starting structure, and from the starting structure too where the guess goes far. A few collinear magnetic orders are tried wherever a moment survives, and the relaxation keeps the starting symmetry unless such an order lowers it. All this is at 0 K, for perfectly ordered crystals, without zero-point energy, spin–orbit coupling, a Hubbard U or long-range dispersion forces. Here r²SCAN relaxes each crystal first and searches its magnetic orders. PBE0 then relaxes it again on a coarser k-mesh, and its energy is corrected to the usual mesh by the change that r²SCAN shows between the two. In HSE06, where we tested it, that leaves an error of about 2 meV per atom in an insulator, and up to 20 in a metal. Where both functionals give a crystal no moments and a gap of over 0.15 eV, and r²SCAN shows that the coarser mesh displaces its structure, that is corrected in the same way.", "caveats": ["PBE0 is meant for wide gaps. In our tests, those that it put under 5 eV were 0.5 eV too wide on average, though ZnO's and AgCl's were a little too narrow."]}, "structure": {"cell": {"a": 3.447, "c": 5.981}, "sites": [["Ca", "1a", 0, 0, 0], ["Zn", "2d", "1/3", "2/3", 0.3615], ["N", "2d", "1/3", "2/3", 0.7385]], "relaxed_in": "PBE0", "starting_structure": "a calculated one from the Materials Project", "before_relaxation": {"space_group": "P-3m1", "cell": {"a": 3.446, "c": 5.99}, "sites": [["Ca", "1a", 0, 0, 0], ["Zn", "2d", "1/3", "2/3", 0.362], ["N", "2d", "1/3", "2/3", 0.7384]]}}, "values": {"volume_Å3_per_atom": 12.31, "density_g_per_cm3": 5.36, "formation_energy_eV_per_atom": -0.414, "band_gap_eV": 2.52, "least_direct_gap_eV": 2.52, "magnetic_order": "none"}, "notes_on_the_results": {"notes": ["Relaxed CaZn₂N₂: space group P-3m1, 5 atoms in the primitive cell, 12.31 Å³ per atom, 5.36 g/cm³", "Neighbours: Ca has 6 N at 2.53 Å and 6 Zn at 2.94 Å [CaN₆ octahedron, angles 86 to 94°]. Zn has 4 N (3 at 2.08 and 1 at 2.25 Å), 3 Zn at 2.59 Å and 3 Ca at 2.94 Å [ZnN₄ tetrahedron]. N has 4 Zn (3 at 2.08 and 1 at 2.25 Å) and 3 Ca at 2.53 Å. The shortest Ca–Ca distance is 3.45 Å.", "Formation energy: −0.414 eV per atom, from fcc Ca (space group Fm-3m), hcp Zn (space group P6_3/mmc) and N₂ molecules.", "Magnetism: no moments.", "r²SCAN had relaxed the crystal to 12.25 Å³ per atom.", "Band gap (PBE0): 2.52 eV, direct, at Γ. On this structure r²SCAN's gap is 1.11 eV, and direct. PBE0 is meant for wide gaps. In our tests, those that it put under 5 eV were 0.5 eV too wide on average, though ZnO's and AgCl's were a little too narrow."]}, "run_times": {"this_calculation": ["r²SCAN single point, 4 runs (5 atoms): from 2 s (144 k-points) to 5 s (847 k-points) on 4 vCPUs (AMD EPYC), summing to 16 s.", "r²SCAN relaxation (5 atoms, 196 k-points, 5 steps): 7 s on 4 vCPUs (AMD EPYC).", "PBE0 relaxation (5 atoms, 144 k-points, 5 steps): 11 s on 16 vCPUs (AMD EPYC).", "r²SCAN single point with band energies, 2 runs (5 atoms, 196 k-points): 3 s (bands at 3 k-points) and 4 s (bands at 117 k-points) on 4 vCPUs (AMD EPYC).", "PBE0 single point (5 atoms, 288 k-points): 9 s on 16 vCPUs (AMD EPYC).", "Together these used 7.3 vCPU-minutes."]}}